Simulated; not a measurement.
{"formula": "YZnAsS", "space_group": "R-3m", "property": "effective masses", "method": {"name": "r²SCAN without spin–orbit coupling or phonons, as the bare bands' conductivity masses, averaged over each edge's carriers at 300 K", "program": "The DFT code and BoltzTraP2 26.3.1"}, "notes": ["A carrier's mass is the harmonic mean over directions.", "The distance to the next band is the least at one k-point, among the states within 0.1 eV of the edge.", "Coordinates of k are in the reciprocal axes of the conventional cell."], "caution": "Some of these results are doubtful; see the notes after them.", "structure": {"cell": {"a": 4.253, "c": 33.678}, "sites": [["Y", "6c", 0, 0, 0.1078], ["Zn", "6c", 0, 0, 0.3061], ["As", "6c", 0, 0, 0.3825], ["S", "6c", 0, 0, 0.1978]], "relaxed_in": "r²SCAN", "starting_structure": "a calculated one from the Alexandria database"}, "values": {"electron_mass_mₑ": 0.16, "electron_masses_by_direction_mₑ": {"in the ab plane": 0.11, "along c": 13}, "electron_density_of_states_mass_mₑ": 0.41, "effective_density_of_conduction_states_at_300_K_per_cm3": 6.6e+18, "conduction_bottom_at": "zone-boundary point k = (0, 0, 1.5)", "distance_to_the_next_conduction_band_eV": 1.07, "hole_mass_mₑ": 0.49, "hole_masses_by_direction_mₑ": {"in the ab plane": 0.57, "along c": 0.37}, "hole_density_of_states_mass_mₑ": 0.47, "effective_density_of_valence_states_at_300_K_per_cm3": 8.2e+18, "valence_top_at": "Γ", "distance_to_the_next_valence_band_eV": 0.09}, "ground_state": {"method": "r²SCAN", "program": "dft", "energy_above_hull_meV_per_atom": 72, "magnetic_order": "none"}, "notes_on_the_results": {"notes": ["The gap of these bands, 0.54 eV, is well under HSE06's with spin–orbit coupling, 0.91, so a light band's mass is probably too light.", "The remaining notes are on the crystal's structure and ground state.", "At its size, the gap in r²SCAN is typically 20 to 40% too narrow, by our tests, and can be under half the real one."], "on_the_method": {"known_error": "These bands' gap is far from HSE06's, which our tests don't cover, and a light band's mass can then be off by a factor of two or more."}}, "run_times": {"this_property": ["r²SCAN single point with band energies, 3 runs (8 atoms, 169 k-points): from 12 s (bands at 48 k-points) to 15 s (bands at 117 k-points) on 4 vCPUs (AMD EPYC), summing to 42 s.", "r²SCAN single point with band energies, 3 runs (8 atoms, 169 k-points): from 7 s (bands at 166 k-points) to 10 s (bands at 320 k-points) on 16 vCPUs (AMD EPYC), summing to 26 s.", "BoltzTraP2, band interpolation and Boltzmann transport (8 atoms, 4 bands, 414 irreducible k-points): 27 s on 4 vCPUs (AMD EPYC).", "Together these used 12 vCPU-minutes."]}}